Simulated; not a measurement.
{"formula": "TiV14Mo", "space_group": "Cmmm", "property": "electric field gradients and quadrupole couplings", "method": {"name": "r²SCAN", "program": "dft", "known_error": "In our tests on 74 crystals, none a known magnet or with a U, 83 quadrupole couplings lay typically 10% from the measured ones, but small ones can be far off, and in four salts with nearly degenerate d orbitals Fe's Mössbauer splittings were mostly 1.6 to 3 times too large."}, "notes": ["The gradients are for atoms at rest. Vzz is the tensor's principal value of largest size. A coupling is the size of eQVzz/h, for the isotope's tabulated quadrupole moment Q (Stone, IAEA, INDC(NDS)-0833, 2021). A site's number counts its element's sites in the structure's order.", "The remaining notes are on the crystal's structure and ground state.", "r²SCAN can give a metal moments that are too large, or that the real one lacks, and can choose the wrong order."], "caution": "Some of these results are doubtful; see the notes after them.", "structure": {"cell": {"a": 6.058, "b": 8.547, "c": 8.558}, "sites": [["Ti", "2a", 0, 0, 0], ["V", "2c", 0.5, 0, 0.5], ["V", "2d", 0, 0, 0.5], ["V", "4e", 0.25, 0.25, 0], ["V", "4f", 0.25, 0.25, 0.5], ["V", "8n", 0, 0.2448, 0.2574], ["V", "8o", 0.2558, 0, 0.256], ["Mo", "2b", 0.5, 0, 0]], "relaxed_in": "r²SCAN", "starting_structure": "a calculated one from the Alexandria database"}, "values": {"sites": {"Ti": {"Vzz_1e21_V_per_m2": -1.19, "asymmetry": 0.58, "isotope": "49Ti", "quadrupole_coupling_size_MHz": 7.09, "highest_NQR_line_MHz": 1.47}, "V1": {"Vzz_1e21_V_per_m2": 0.87, "asymmetry": 0.01, "Vzz_axis": "along c", "isotope": "51V", "quadrupole_coupling_size_MHz": 1.09, "highest_NQR_line_MHz": 0.234}, "V2": {"Vzz_1e21_V_per_m2": -0.68, "asymmetry": 0.59, "Vzz_axis": "along b", "isotope": "51V", "quadrupole_coupling_size_MHz": 0.855, "highest_NQR_line_MHz": 0.176}, "V3": {"Vzz_1e21_V_per_m2": 1.55, "asymmetry": 0.16, "Vzz_axis": "towards a neighbouring Ti", "isotope": "51V", "quadrupole_coupling_size_MHz": 1.94, "highest_NQR_line_MHz": 0.416}, "V4": {"Vzz_1e21_V_per_m2": -0.63, "asymmetry": 0.29, "Vzz_axis": "towards a neighbouring V", "isotope": "51V", "quadrupole_coupling_size_MHz": 0.796, "highest_NQR_line_MHz": 0.169}, "V5": {"Vzz_1e21_V_per_m2": 0.24, "asymmetry": 0.7, "Vzz_axis": "at 33° to its shortest bond (to V)", "isotope": "51V", "quadrupole_coupling_size_MHz": 0.298, "highest_NQR_line_MHz": 0.061}, "V6": {"Vzz_1e21_V_per_m2": -0.98, "asymmetry": 0.99, "isotope": "51V", "quadrupole_coupling_size_MHz": 1.23, "highest_NQR_line_MHz": 0.236}, "Mo": {"Vzz_1e21_V_per_m2": -2.27, "asymmetry": 0.42, "isotope": "95Mo", "quadrupole_coupling_size_MHz": 1.21, "highest_NQR_line_MHz": 0.35}}}, "ground_state": {"method": "r²SCAN", "program": "dft", "energy_above_hull_meV_per_atom": 29, "magnetic_order": "antiferromagnetic"}, "notes_on_the_results": {"notes": ["At V2, a coarser mesh of k-points changes the gradient by 5%.", "At V5, a coarser mesh of k-points changes the gradient by 18%.", "By Löwdin's projections, V1's d orbitals hold 4.02 electrons, and dxy + dx²−y² − (dxz + dyz)/2 − dz² is −0.03, with z along the axis of Vzz; V3's d orbitals hold 3.96 electrons, and dxy + dx²−y² − (dxz + dyz)/2 − dz² is −0.05, with z along the axis of Vzz; V6's d orbitals hold 3.99 electrons, and dxy + dx²−y² − (dxz + dyz)/2 − dz² is −0.02, with z along the axis of Vzz. These counts move charge from anions to cations, so they compare only between sites with like neighbours, and to about 0.03 electron. A positive imbalance makes Vzz more positive, but uneven p orbitals, which aren't counted, often outweigh it.", "At Ti and Mo, a coarser mesh of k-points may change the gradient by up to a quarter, or by 0.04 × 10²¹ V/m² where it is small.", "The gradients are those of the magnetic state, whose order, uneven filling of the orbitals or slight distortion can give a site a gradient or an asymmetry that the structure's symmetry forbids. Where it makes a site's atoms differ, the largest is given. Vzz runs from ±0.69 to 0.98 at V6. An NQR line leaves out the hyperfine field of that order, which would split it.", "Where the asymmetry is near 1, Vzz's sign and axis say little.", "The remaining notes are on the crystal's structure and ground state.", "In its magnetic order, a distortion shifts atoms by up to 0.02 Å, which is averaged out in the structure that is given."]}, "run_times": {"this_property": ["r²SCAN single point with electric field gradients, 2 runs (32 atoms, spin-polarised): 7.1 min (128 k-points) and 11 min (250 k-points) on 16 vCPUs (AMD EPYC).", "r²SCAN single point (32 atoms, 480 k-points, spin-polarised): 38 min on 16 vCPUs (AMD EPYC).", "Together these used 15 vCPU-hours."]}}